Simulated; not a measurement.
{"formula": "Na2ScPaSe4", "space_group": "P2/m", "property": "altermagnetism and spin splitting", "method": {"name": "r²SCAN", "program": "dft", "known_error": "Its classing of a given order agreed with a second analysis for all 137 antiferromagnets in our tests, so it is as sure as the calculated order and structure."}, "notes": ["These values belong to the calculated collinear order, which may well not be the real one, and another order would have others.", "The values leave out spin–orbit coupling.", "The remaining notes are on the crystal's structure and ground state.", "Few compounds of Pa have been made, so a missing competing phase is likelier than usual.", "A partly filled 5f shell has several states in r²SCAN, and a calculation can end in one that is up to 0.1 eV per atom above the lowest, with another gap and another ranking of the magnetic orders.", "The moments on protactinium are the spins alone, without the orbital moment, which opposes the spin and is usually as large or larger. The real moments on protactinium, and their order, may be quite different, or they may vanish.", "r²SCAN puts the filled 5f levels of protactinium too high and the empty ones too low, which can close a gap.", "r²SCAN can give a metal moments that are too large, or that the real one lacks, and can choose the wrong order."], "structure": {"cell": {"a": 7.022, "b": 3.991, "c": 7.383, "beta": 107.86}, "sites": [["Na", "1a", 0, 0, 0], ["Na", "1e", 0.5, 0.5, 0], ["Sc", "1f", 0, 0.5, 0.5], ["Pa", "1g", 0.5, 0, 0.5], ["Se", "2m", 0.2305, 0, 0.7243], ["Se", "2n", 0.2409, 0.5, 0.2633]], "relaxed_in": "r²SCAN", "starting_structure": "a calculated one from the Alexandria database"}, "values": {"is_altermagnet": false, "largest_spin_moment_within_a_sphere_μB": 1.17}, "ground_state": {"method": "r²SCAN", "program": "dft", "energy_above_hull_meV_per_atom": 31, "magnetic_order": "antiferromagnetic"}, "notes_on_the_results": {"notes": ["In the calculated order, spins are parallel out to 7.02 Å, and opposed in all of the Pa–Pa pairs at 7.38 Å and in none at 7.98 Å. The real crystal's pattern can be another.", "It isn't an altermagnet, since a translation takes one spin's atoms to the other's, which makes the two spins' bands the same at every k-point. None of the orders that were searched is one.", "The remaining notes are on the crystal's structure and ground state.", "Spin–orbit coupling takes the ground state's density of states at the Fermi level from 0.37 to 0.44 per eV per atom."]}}